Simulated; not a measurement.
{"series": "adsorption of a growth species, as the reaction changes (crystal: AlN; face: (000-1); cover: H; with one top atom in four uncovered)", "what_changes": "the reaction", "about": "These values are gathered from the members' own records, and the series may have further members that aren't given here. A pair of members is compared in the methods that have both. The methods disagree on it if two put it in opposite orders, each by more than any stated margin, and it's otherwise too close to tell if one is within that margin. Signs are counted likewise. A percentage is null where the mean size is within the margin. Agreement between methods doesn't show that they're right.", "quantities": [{"quantity": "the adsorption energy, in eV", "methods_and_checks": ["Plane-wave PAW DFT on slabs in the DFT code, with no zero-point terms. A learned potential proposed the structures, r²SCAN+rVV10 converged them, and any other method is a single point on those. This sort of step hasn't been checked against measurements. Where 17 of our saddles' energies from the gas were set against experiments, mostly for small molecules on silicon and metals, r²SCAN+rVV10 was off by 0.38 eV on average (70% of their mean size), and too low in 16. On the same structures the error was 0.30 eV (55%) in rev-vdW-DF2, 0.28 eV (51%) in RPBE. RPBE has no dispersion term, so can put a state that dispersion binds, as it does a large adsorbed molecule, far too high. The methods' agreement is therefore also counted without it."], "members": [{"member": "GaCH₃(g) → GaCH₃*", "r²SCAN+rVV10": -1.29, "HSE06-D3(BJ)": -1.37, "rev-vdW-DF2": -1.07, "RPBE": -0.42, "ωB97M-V": -1.17}, {"member": "GaCl(g) → GaCl*", "r²SCAN+rVV10": -1.49, "HSE06-D3(BJ)": -1.62, "rev-vdW-DF2": -1.26, "RPBE": -0.62, "ωB97M-V": -1.41}], "agreement": {"margin": 0.03, "all methods but RPBE": {"on_each_member's_sign": {"agree": 2, "disagree": 0}, "on_each_pair's_order": {"agree": 1, "disagree": 0}}, "all methods": {"on_each_member's_sign": {"agree": 2, "disagree": 0}, "on_each_pair's_order": {"agree": 1, "disagree": 0}}, "HSE06-D3(BJ) against r²SCAN+rVV10": {"on_each_member's_sign": {"agree": 2, "disagree": 0}, "on_each_pair's_order": {"agree": 1, "disagree": 0}, "mean_difference": -0.105, "mean_absolute_difference_as_percent_of_the_mean_size": 7.6, "mean_absolute_difference_in_changes_between_members_as_percent_of_their_mean_size": 25.0}, "rev-vdW-DF2 against r²SCAN+rVV10": {"on_each_member's_sign": {"agree": 2, "disagree": 0}, "on_each_pair's_order": {"agree": 1, "disagree": 0}, "mean_difference": 0.225, "mean_absolute_difference_as_percent_of_the_mean_size": 16.2, "mean_absolute_difference_in_changes_between_members_as_percent_of_their_mean_size": 5.0}, "ωB97M-V against r²SCAN+rVV10": {"on_each_member's_sign": {"agree": 2, "disagree": 0}, "on_each_pair's_order": {"agree": 1, "disagree": 0}, "mean_difference": 0.1, "mean_absolute_difference_as_percent_of_the_mean_size": 7.2, "mean_absolute_difference_in_changes_between_members_as_percent_of_their_mean_size": 20.0}, "RPBE against r²SCAN+rVV10": {"on_each_member's_sign": {"agree": 2, "disagree": 0}, "on_each_pair's_order": {"agree": 1, "disagree": 0}, "mean_difference": 0.87, "mean_absolute_difference_as_percent_of_the_mean_size": 62.6, "mean_absolute_difference_in_changes_between_members_as_percent_of_their_mean_size": 0.0}}}]}